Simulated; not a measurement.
{"material": "amorphous B₅₈Si₂₃N₁₉ at 2.611 g/cm³", "family": "covalent amorphous films", "design": {"base": "B", "second": "N", "second_percent": 19, "third": "Si", "third_percent": 23, "fourth": null, "fourth_percent": 0, "packing": 98}, "nominal_atomic_percent": {"B": 58.0, "N": 19.0, "Si": 23.0}, "method": "One cell of this glass, which learned potentials quenched from the melt and DFT then relaxed. One cell's values scatter about the glass's. Springs hindered gas molecules from forming while it was hot, and where there is Si they also hinder any O from bonding to C or H. The density is an input. So fast a quench leaves far more dangling bonds than a real film has, and the composition may really crystallise or unmix. VASP then calculated the cells in r²SCAN+rVV10 at one k-point, without spin. A cell counts as relaxed if no force is over 0.15 eV/Å. A learned potential proposes how the ions follow a strain or a field, and directions in which it slides are pinned. That can leave one cell's modulus a fifth too high. The moduli are Voigt's averages, an upper bound. Neighbours are counted within 0.4 Å of the sum of their covalent radii but not across four-membered rings, and their means are over the atoms other than hydrogen. The mean bond length averages each kind of bond's median, and leaves out bonds to hydrogen. The formation energy is from the elements' crystals and molecules, whose runs had their own cutoff and k-meshes, with no correction. The electrons' responses are plain r²SCAN's. The spectrum is of independent electrons on a finer mesh, with the empty bands raised by HSE06's shift. The index is at 633 nm, from ε∞ in a finite field, with that spectrum's dispersion. A defect's absorption can pull a cell's index below √ε∞.", "check_against_measurements": {"summary": "Against measurements on deposited films, at their measured densities, this method's mean error, and its root-mean-square error in a change, were: Young's modulus 15% high and 31% (9 cases, and 4 with no value); index 31% high and 76% (10 cases, and 7 with no value); dielectric constant κ 4% low and 23% (13 cases, and 1 with no value). Over amorphous materials of all sorts, they were 1% high and 2% for 50 bond lengths, and 1% high and 13% for 53 coordination numbers. The index did no better than predicting no change. No formation energy or thermal conductivity was compared.", "properties": {"Young's modulus": {"bar": "missed, with an error in a change of 31%, against a bar of 22% and 143% for predicting no change", "least_change_taken_as_resolved": "37%"}, "dielectric constant κ": {"bar": "missed, with an error in a change of 23%, against a bar of 15% and 40% for predicting no change", "least_change_taken_as_resolved": "27%"}, "mean bond length": {"bar": "missed, with an error in a change of 2.7% among films, against a bar of 2% and 22% for predicting no change", "least_change_taken_as_resolved": "4%"}, "mean coordination number": {"bar": "missed, with an error in a change of 13% (15% among films), against a bar of 10% and 69% for predicting no change", "least_change_taken_as_resolved": "17%"}}, "failed": {"refractive index": "an error in a change of 76%, against a bar of 3.5% and 18% for predicting no change"}}, "atoms_in_the_cell": {"B": 57, "N": 19, "Si": 23}, "density_g_per_cm3": 2.611, "youngs_modulus_gpa": 257.143, "mean_coordination": 4.687, "mean_bond_length_angstrom": 1.81, "formation_energy_ev_per_atom": -0.194, "pressure_gpa": 1.154, "static_dielectric_constant": 13.49, "refractive_index": 3.125, "bulk_modulus_gpa": 167.309, "shear_modulus_gpa": 103.366, "electronic_dielectric_constant": 9.681, "hse06_gap_between_levels_at_gamma_ev": 1.056, "failures": [], "structure_from_the_learned_potential": {"cubic_cell_side_angstrom": 9.906, "positions_angstrom": {"B": [[0.786, 1.683, 9.476], [5.111, 3.653, 2.327], [7.123, 6.268, 3.202], [9.813, 2.864, 3.625], [1.822, 8.648, 3.081], [5.054, 8.776, 7.498], [1.33, 9.707, 7.181], [3.214, 3.274, 4.554], [5.826, 1.308, 5.699], [2.475, 1.816, 3.85], [7.477, 1.055, 6.084], [1.931, 7.932, 1.479], [2.599, 4.939, 4.242], [1.724, 8.352, 6.129], [0.879, 1.574, 4.416], [1.236, 8.994, 0.386], [6.087, 7.584, 6.277], [1.862, 4.898, 2.756], [7.891, 9.723, 7.316], [6.167, 0.497, 7.463], [2.378, 5.032, 6.813], [2.26, 0.661, 0.086], [6.723, 8.501, 7.827], [2.184, 5.547, 8.466], [2.866, 4.313, 9.579], [2.079, 2.324, 5.442], [4.593, 8.569, 5.848], [8.319, 9.479, 5.605], [0.97, 3.578, 2.343], [6.82, 0.053, 4.443], [4.991, 0.022, 4.815], [0.527, 8.871, 1.998], [7.895, 1.61, 2.655], [3.385, 8.634, 2.156], [3.204, 6.608, 4.232], [1.886, 4.032, 5.556], [1.134, 1.947, 2.757], [2.663, 3.188, 2.774], [2.96, 8.984, 0.497], [8.478, 5.354, 0.487], [5.378, 6.093, 1.192], [1.892, 0.997, 8.402], [7.472, 8.206, 4.794], [5.793, 8.427, 4.637], [3.62, 4.549, 8.077], [7.836, 2.799, 0.33], [3.435, 5.935, 5.752], [3.845, 4.051, 0.894], [0.692, 7.056, 5.681], [1.777, 7.794, 4.51], [0.71, 4.519, 4.132], [3.213, 7.704, 5.595], [4.643, 0.268, 6.505], [2.32, 6.824, 6.823], [0.469, 3.043, 5.274], [7.377, 3.732, 3.463], [7.85, 8.098, 6.58]], "N": [[7.744, 5.083, 3.604], [7.526, 8.468, 0.944], [7.178, 0.46, 3.05], [7.305, 5.816, 9.705], [5.059, 4.872, 7.898], [2.421, 7.052, 8.341], [5.959, 3.353, 3.383], [8.139, 7.318, 3.711], [5.483, 0.699, 0.606], [8.074, 1.526, 1.151], [5.029, 4.698, 1.301], [3.853, 2.901, 1.859], [8.362, 2.722, 3.425], [5.092, 7.032, 0.086], [9.354, 6.284, 1.216], [8.766, 3.919, 0.404], [6.699, 2.996, 9.384], [1.447, 4.954, 9.675], [5.98, 6.591, 2.414]], "Si": [[3.365, 2.457, 8.67], [6.736, 7.495, 9.589], [8.093, 4.789, 6.818], [9.582, 0.918, 7.927], [9.259, 6.82, 7.136], [3.893, 0.992, 1.303], [6.595, 4.582, 8.621], [1.232, 6.062, 1.296], [0.535, 3.512, 0.355], [3.936, 7.953, 9.048], [3.565, 0.269, 3.46], [9.1, 5.823, 4.54], [5.196, 3.165, 4.997], [0.896, 8.139, 8.51], [5.403, 5.496, 6.274], [6.923, 0.129, 1.355], [2.918, 1.169, 6.743], [8.808, 7.797, 1.959], [0.36, 9.79, 5.319], [8.842, 2.614, 6.484], [5.599, 1.66, 9.021], [0.361, 0.847, 1.301], [4.721, 7.518, 3.229]]}}, "structure_relaxed_by_dft": {"cubic_cell_side_angstrom": 9.906, "positions_angstrom": {"B": [[0.795, 1.69, 9.46], [5.135, 3.668, 2.297], [7.098, 6.295, 3.182], [9.819, 2.912, 3.641], [1.833, 8.69, 3.078], [5.047, 8.784, 7.519], [1.311, 9.688, 7.175], [3.202, 3.245, 4.547], [5.828, 1.308, 5.682], [2.434, 1.821, 3.823], [7.451, 1.068, 6.09], [1.931, 7.961, 1.493], [2.573, 4.935, 4.236], [1.663, 8.294, 6.16], [0.852, 1.58, 4.411], [1.214, 8.988, 0.38], [6.063, 7.574, 6.266], [1.798, 4.888, 2.776], [7.893, 9.69, 7.305], [6.175, 0.461, 7.472], [2.418, 5.028, 6.844], [2.344, 0.728, 0.093], [6.688, 8.457, 7.811], [2.177, 5.563, 8.463], [2.898, 4.272, 9.539], [2.059, 2.313, 5.445], [4.538, 8.58, 5.849], [8.318, 9.455, 5.63], [1.016, 3.535, 2.272], [6.785, 0.079, 4.479], [4.951, 0.031, 4.847], [0.526, 8.913, 1.983], [7.912, 1.628, 2.687], [3.384, 8.635, 2.167], [3.283, 6.566, 4.224], [1.908, 4.019, 5.6], [1.034, 1.946, 2.766], [2.686, 3.231, 2.801], [2.969, 8.998, 0.519], [8.495, 5.357, 0.493], [5.403, 6.069, 1.151], [1.869, 0.888, 8.413], [7.445, 8.237, 4.763], [5.773, 8.409, 4.638], [3.654, 4.648, 8.096], [7.891, 2.803, 0.317], [3.398, 5.908, 5.737], [3.893, 4.041, 0.86], [0.577, 7.103, 5.565], [1.7, 7.865, 4.519], [0.685, 4.513, 4.232], [3.149, 7.703, 5.576], [4.616, 0.26, 6.516], [2.304, 6.773, 6.859], [0.455, 3.05, 5.287], [7.36, 3.764, 3.465], [7.861, 8.09, 6.59]], "N": [[7.706, 5.118, 3.603], [7.52, 8.476, 0.939], [7.169, 0.492, 3.079], [7.334, 5.821, 9.691], [5.064, 4.794, 7.862], [2.458, 7.055, 8.368], [5.953, 3.357, 3.369], [8.112, 7.364, 3.669], [5.521, 0.744, 0.648], [8.16, 1.496, 1.162], [5.1, 4.665, 1.23], [3.863, 2.936, 1.87], [8.361, 2.769, 3.41], [5.088, 7.008, 0.049], [9.362, 6.293, 1.228], [8.797, 3.92, 0.407], [6.75, 2.982, 9.372], [1.469, 4.958, 9.658], [5.969, 6.617, 2.367]], "Si": [[3.332, 2.28, 8.868], [6.74, 7.491, 9.587], [8.128, 4.825, 6.779], [9.568, 0.878, 7.929], [9.296, 6.819, 7.163], [3.941, 0.99, 1.378], [6.642, 4.58, 8.595], [1.24, 6.079, 1.289], [0.568, 3.513, 0.339], [3.943, 7.978, 9.068], [3.548, 0.271, 3.492], [9.057, 5.796, 4.586], [5.196, 3.189, 4.981], [0.919, 8.14, 8.519], [5.39, 5.436, 6.191], [6.951, 0.13, 1.384], [2.876, 1.155, 6.753], [8.812, 7.812, 1.969], [0.35, 9.778, 5.306], [8.839, 2.603, 6.51], [5.66, 1.645, 9.03], [0.257, 0.881, 1.272], [4.735, 7.518, 3.193]]}}, "run_times": ["melt and quenches on learned NEPs in LAMMPS, and an anneal on PET-MAD-S 1.6, 6 runs (99 to 101 atoms): 6,782 to 7,011 s each on 4 vCPUs (AMD EPYC).", "r²SCAN+rVV10 relaxation in VASP, 6 runs (99 to 101 atoms): 375 to 778 s each on 16 vCPUs (AMD EPYC, Intel Xeon).", "r²SCAN response to a field in VASP, 3 runs (99 to 101 atoms): 502 to 1,038 s each on 16 vCPUs (Intel Xeon).", "r²SCAN+rVV10 force constants in VASP, 3 runs (99 to 101 atoms): 536 to 724 s each on 16 vCPUs (AMD EPYC).", "r²SCAN+rVV10 elastic constants in VASP, 6 runs (99 to 101 atoms): 494 to 1,042 s each on 16 vCPUs (AMD EPYC, Intel Xeon).", "HSE06 levels in VASP, 4 runs (99 to 101 atoms): 43 to 91 s each on 16 vCPUs (AMD EPYC, Intel Xeon).", "r²SCAN optical spectrum in VASP, 4 runs (99 to 101 atoms): 199 to 335 s each on 16 vCPUs (AMD EPYC).", "r²SCAN response to a field in VASP, with no result: 61 s on 16 vCPUs (AMD EPYC)."]}